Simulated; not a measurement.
{"formula": "Sr3Nd2UAs6", "space_group": "C2/m", "property": "refractive index and optical absorption", "method": {"name": "r²SCAN+rVV10 by independent particles, moved to HSE06's gap, without excitons, local fields, phonons or spin–orbit coupling", "program": "our DFT code", "known_error": "We have no test with 4f electrons held in the core, and in our tests on 54 other crystals with direct gaps over 1.2 eV, it missed the refractive index measured below the gap by 3% on average."}, "notes": ["Coordinates of k are in the reciprocal axes of the conventional cell.", "The remaining notes are on the crystal's structure and ground state.", "Nd is calculated as trivalent, with its 4f electrons held in the core, so their moment and levels are left out. Its PAW file is pslibrary's, regenerated with an added f projector that was set by agreement with VASP.", "With spin–orbit coupling a gap in r²SCAN+rVV10 is usually too narrow, so it needn't be nearer the real one than the gap without.", "The ground state's values with spin–orbit coupling are our DFT code's without it, plus the changes that VASP finds in r²SCAN, since our DFT code can't add it with our PAW files that hold 4f electrons in the core."], "caution": "Some of these results are doubtful; see the notes after them.", "values": {"refractive_index_at_long_wavelengths": 3.44, "electronic_permittivity": 11.9, "refractive_index_at_589_nm": 4.24, "refractive_index_at_589_nm_by_polarisation": {"nearly perpendicular to the ab plane": 3.25, "at 3° from a": 4.57, "along b": 4.74}, "birefringence_at_long_wavelengths": 0.282, "birefringence_at_589_nm": 1.495, "abbe_number": null, "onset_of_direct_absorption_at_1_per_μm_eV": 1.21, "onset_above_band_gap_eV": 0.05, "onset_of_direct_absorption_at_10_per_μm_eV": 1.58, "direct_absorption_at_589_nm_per_μm": 40, "efficiency_of_an_ideal_solar_cell_0.5_μm_thick_by_direct_absorption_percent": 30.8}, "structure": {"cell": {"a": 7.408, "b": 12.821, "c": 7.535, "beta": 109.19}, "sites": [["Sr", "2a", 0, 0, 0], ["Sr", "4g", 0, 0.3289, 0], ["Nd", "4h", 0, 0.166, 0.5], ["U", "2d", 0, 0.5, 0.5], ["As", "4i", 0.2641, 0, 0.7216], ["As", "8j", 0.2298, 0.3439, 0.7224]], "relaxed_in": "r²SCAN+rVV10", "starting_structure": "a calculated one from the Alexandria database"}, "ground_state": {"method": "r²SCAN+rVV10", "program": "our DFT code", "energy_above_hull_meV_per_atom": 36, "magnetic_order_without_4f_moments": "none"}, "notes_on_the_results": {"notes": ["Every transition is moved up by 0.56 eV, which makes the least direct gap 1.20 eV, as in HSE06. The band gap in HSE06 is 1.16 eV, and without phonons nothing is absorbed between the two.", "The transition across r²SCAN+rVV10's least direct gap, at the zone-boundary point k = (0, 1, 0.5), is weak: its Kane energy 2|p|²/m is 0.06 eV, as a mean over polarisations. The first transition at that point whose mean Kane energy is 1 eV or more lies 1.96 eV higher.", "Some polarisation reaches 1 per μm at 1.20 eV, and at 1.30 eV all of them do, a spread of 0.10 eV. The first polarisation lies at 32° from a and the last at 4° from c, 81° apart.", "Up to 8 eV, the mean ε₂, smoothed by 0.1 eV, has peaks of 16 at 2.2 eV and 9.7 at 6.3 eV.", "Light of 589 nm lies above the direct gap, so the index there is the real part of a complex one, which we haven't tested and which can change fast with the wavelength. The mean index doesn't rise from 656 nm to 486, where it is 4.50 and 2.89, so it has no Abbe number.", "Sunlight (AM1.5G) offers 41.9 mA/cm² above the band gap of 1.16 eV, of which a film 500 nm thick on a mirror, with no reflection at its front, absorbs 38.6. With only the radiative loss of a perfect absorber with that gap, a film's efficiency would be 30.8%.", "With an empty 5f shell, the real absorption can begin far under HSE06's gap. UO₃'s begins about 1 eV under it (Wei et al., Chem. Sci. 16, 6744, 2025), and uranyl salts absorb from 2.5 eV (Skrodzki et al., Sci. Rep. 8, 11629, 2018), though our HSE06 gives UO₂F₂ a gap of 5.0 eV. If p, d or f levels of uranium form a band edge, spin–orbit coupling mixes them, which can brighten a weak or forbidden transition, though not one that parity forbids, and can shrink the spread between polarisations. The 4f electrons of Nd are held in the core, so every transition from or to them is missing, and the real crystal can absorb light below these onsets. r²SCAN+rVV10 misplaces the f levels of uranium, so the transitions from or to them are unreliable.", "Spin–orbit coupling, which is left out, narrows the least direct gap by an estimated 0.11 eV, and may move the onsets by as much.", "The onsets share the error of HSE06's gap. We have no test on a narrow gap among heavy atoms with 4f electrons in the core, and in our tests on 56 compounds of Tl, Pb or Bi, HSE06 without spin–orbit coupling missed the measured gap by 0.5 eV on average, and was usually too wide.", "The remaining notes are on the crystal's structure and ground state.", "The ground state's band edges weren't searched for again with spin–orbit coupling, so its gap with that may be too wide.", "At its size, the gap in r²SCAN+rVV10 is typically 20 to 40% too narrow, by our tests, and can be under half the real one."]}, "run_times": {"this_property": ["Our DFT code, HSE06 single point with band energies (12 atoms, 60 k-points, bands at 7 k-points): 13 min on 32 vCPUs (Intel Xeon).", "Our DFT code, r²SCAN+rVV10 single point with independent-particle optics (12 atoms, 96 k-points, 176 bands, k·p interpolation between the k-points): 53 s on 16 vCPUs (Intel Xeon).", "Our DFT code, r²SCAN+rVV10 single point with independent-particle optics (12 atoms, 96 k-points, 1 k-point for the optics, 56 empty bands): 42 s on 16 vCPUs (Intel Xeon).", "Together these used 7.5 vCPU-hours."]}}